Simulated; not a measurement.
{"formula": "Ag2CdSnSe3S", "space_group": "Cm", "property": "band gap", "method": {"name": "HSE06, without phonons or spin–orbit coupling, but for the values that name the coupling", "program": "dft", "known_error": "In our tests on 80 compounds of Cu or Ag, HSE06 missed the measured gap by 0.35 eV on average, and was usually too narrow."}, "notes": ["The change that spin–orbit coupling makes to the gap is from HSE06 made self-consistent with it.", "The remaining notes are on the crystal's structure and ground state.", "The ground state's two gaps alone don't show whether spin–orbit coupling has inverted the bands."], "structure": {"cell": {"a": 8.291, "b": 8.4, "c": 7.368, "beta": 123.91}, "sites": [["Ag", "4b", 0, 0.2329, 0], ["Cd", "2a", 0.497, 0, 0.4807], ["Sn", "2a", 1.0028, 0, 0.487], ["Se", "2a", 0.6323, 0, 0.2278], ["Se", "4b", 0.1203, 0.2435, 0.7353], ["S", "2a", 0.1244, 0, 0.2531]], "relaxed_in": "r²SCAN+rVV10", "starting_structure": "a calculated one from the Open Quantum Materials Database"}, "values": {"band_gap_eV": 0.82, "gap_type": "direct", "valence_top_at": "Γ", "conduction_bottom_at": "Γ", "least_direct_gap_eV": 0.82, "band_gap_with_spin_orbit_eV": 0.78, "least_direct_gap_with_spin_orbit_eV": 0.78}, "ground_state": {"method": "r²SCAN+rVV10", "program": "dft", "energy_above_hull_meV_per_atom": 18, "band_gap_eV": 0.24, "band_gap_with_spin_orbit_eV": 0.21, "magnetic_order": "none"}, "run_times": {"this_property": ["HSE06 single point with band energies, 4 runs (8 atoms): from 34 s (45 k-points, bands at 1 k-point) to 3.2 min (75 k-points, bands at 5 k-points) on 16 vCPUs, summing to 7.5 min.", "HSE06 single point, 2 runs (8 atoms): 45 s (45 k-points) and 2.2 min (75 k-points) on 16 vCPUs.", "HSE06+SOC single point (8 atoms, 45 k-points): 7.4 min on 16 vCPUs (Intel Xeon).", "HSE06+SOC single point with band energies (8 atoms, 45 k-points, bands at 5 k-points): 8.6 min on 16 vCPUs (Intel Xeon).", "Together these used 7.0 vCPU-hours."]}}